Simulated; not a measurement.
{"formula": "Mn2Ni3IrGa2", "space_group": "P-4m2", "property": "relaxed structure and formation energy", "method": {"name": "r²SCAN", "program": "dft", "known_error": "On magnetic metals in our tests, it missed measured formation enthalpies by 0.08 eV per atom and volumes by 2% on average. Its competing phases and elements may have used any of our builds. Put on one zero, their energies agreed within 0.13 meV per atom in nine of ten, but about one magnetic run in fifty ended in another state."}, "notes": ["A learned potential took the relaxation's first steps, and DFT finished it. No distortion of lower symmetry was looked for, except any that an order of spins or orbitals brings, so the crystal may be unstable against one.", "The values with spin–orbit coupling rest on a further run, with no atom moved and the spins started along c. All the others leave it out.", "The hull is built from a list of measured and predicted phases of these elements, in the same method. Most of those were relaxed by a learned potential and then loosely by DFT, which in a few left the potential's cell as it was.", "In our tests the cohesive energies of 22 transition metals missed by 0.4 eV per atom on average, and a compound carries its elements' errors in proportion.", "The states at the Fermi level are averaged over about 0.1 eV.", "A label such as Ni1 counts that element's sites, in the structure's order.", "Our list of phases has no other structure of this formula, so none was compared.", "r²SCAN can give a metal moments that are too large, or that the real one lacks, and can choose the wrong order."], "structure": {"cell": {"a": 4.137, "c": 5.876}, "sites": [["Mn", "2g", 0, 0.5, 0.2386], ["Ni", "1a", 0, 0, 0], ["Ni", "1b", 0.5, 0.5, 0], ["Ni", "1c", 0.5, 0.5, 0.5], ["Ir", "1d", 0, 0, 0.5], ["Ga", "2g", 0, 0.5, 0.7593]], "relaxed_in": "r²SCAN", "before_relaxation": {"source": "a calculated one from the Open Quantum Materials Database", "space_group": "P-4m2", "cell": {"a": 4.158, "c": 5.873}, "sites": [["Mn", "2g", 0, 0.5, 0.2395], ["Ni", "1a", 0, 0, 0], ["Ni", "1b", 0.5, 0.5, 0], ["Ni", "1c", 0.5, 0.5, 0.5], ["Ir", "1d", 0, 0, 0.5], ["Ga", "2g", 0, 0.5, 0.7618]]}}, "values": {"formation_energy_eV_per_atom": -0.42, "energy_above_hull_meV_per_atom": 0, "cohesive_energy_eV_per_atom": 4.57, "band_gap_eV": 0.0, "states_at_fermi_level_per_eV_per_atom": 0.46, "unenhanced_sommerfeld_coefficient_mJ_per_K2_per_mol_of_atoms": 1.09, "density_g_per_cm3": 10.2, "volume_Å3_per_atom": 12.57, "magnetic_order": "ferromagnetic", "kind_of_order_is_decided_in_this_method": true, "net_moment_μB_per_formula_unit": 9.55, "formation_energy_with_spin_orbit_eV_per_atom": -0.415, "band_gap_with_spin_orbit_eV": 0.0, "states_at_fermi_level_with_spin_orbit_per_eV_per_atom": 0.47, "dimensions_of_bonding": 3, "is_polar": false, "nearest_neighbours_Å": {"Mn–Ni": 2.5, "Ni–Ga": 2.51, "Ir–Ga": 2.57}, "neighbours": {"Mn": "6 Ni (4 at 2.50 and 2 at 2.58 Å), 2 Ir at 2.58 Å and 5 Ga (1 at 2.82 and 4 at 2.93 Å)", "Ni1": "4 Mn at 2.50 Å, 4 Ga at 2.51 Å, 4 Ni at 2.93 Å and 2 Ir at 2.94 Å", "Ni2": "4 Mn at 2.50 Å, 4 Ga at 2.51 Å and 6 Ni (4 at 2.93 and 2 at 2.94 Å)", "Ni3": "4 Ga at 2.57 Å, 4 Mn at 2.58 Å, 4 Ir at 2.93 Å and 2 Ni at 2.94 Å", "Ir": "4 Ga at 2.57 Å, 4 Mn at 2.58 Å and 6 Ni (4 at 2.93 and 2 at 2.94 Å)", "Ga": "6 Ni (4 at 2.51 and 2 at 2.57 Å), 2 Ir at 2.57 Å and 5 Mn (1 at 2.82 and 4 at 2.93 Å)"}, "lowest_mixture_of_other_formulas": [{"formula": "Ni2MnGa", "space_group": "I4/mmm", "share_of_atoms": 0.75, "formation_energy_eV_per_atom": -0.391, "structure_is_from": "the Materials Project"}, {"formula": "Ir2MnGa", "space_group": "Fm-3m", "share_of_atoms": 0.25, "formation_energy_eV_per_atom": -0.503, "structure_is_from": "the Materials Project"}], "energy_above_that_mixture_meV_per_atom": -1}, "notes_on_the_results": {"notes": ["The formation energy is relative to antiferromagnetic δ-Mn (lower in r²SCAN than its usual form), ferromagnetic fcc Ni, fcc Ir and α-Ga.", "The relaxed crystal is itself among the listed phases, one from OQMD."]}, "run_times": {"relaxation_and_ground_state": ["The learned potential PET-OMat, first guess at the structure, which DFT may not use (8 atoms): 8 s on 4 vCPUs (Intel Xeon).", "r²SCAN single point, 10 runs (spin-polarised): from 8 s (8 atoms, 96 k-points) to 31 s (16 atoms, 144 k-points, light settings) on 4 vCPUs (AMD EPYC), summing to 3.1 min.", "r²SCAN single point, 5 runs (spin-polarised): from 13 s (8 atoms, 810 k-points) to 46 s (32 atoms, 96 k-points, light settings) on 16 vCPUs, summing to 2.6 min.", "r²SCAN relaxation, 6 runs (spin-polarised): from 13 s (8 atoms, 392 k-points, 6 steps) to 56 s (16 atoms, 200 k-points, 8 steps) on 16 vCPUs, summing to 2.5 min.", "r²SCAN single point with band energies (8 atoms, 864 k-points, bands at 207 k-points, spin-polarised): 22 s on 16 vCPUs (AMD EPYC).", "r²SCAN single point with density of states (8 atoms, 245 k-points, 1,960-point k-mesh for the density of states, spin-polarised): 14 s on 16 vCPUs (AMD EPYC).", "r²SCAN+SOC single point with density of states (8 atoms, 245 k-points, 1,960-point k-mesh for the density of states): 32 s on 16 vCPUs (AMD EPYC).", "Together these used 1.9 vCPU-hours."]}}